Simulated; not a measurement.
{"material": "amorphous Zr₀.₆Tm₀.₄O₁.₈ on InP", "family": "amorphous insulators on silicon, germanium and other cubic channels", "design": {"channel": "InP", "host": "Zr", "guest": "Tm", "share": 0.4, "nitrogen": 0}, "what": "one cell of amorphous Zr₀.₆Tm₀.₄O₁.₈", "formula": "Tm14Zr21O63", "method": "Quenched from the melt with the learned potential PET-MAD, which also gave the vibrations, and relaxed with its cell in r²SCAN (our DFT code). The gap with vibrations is from one snapshot, so its difference from the gap at rest is noisy. A gap is at Γ. It passes over one filled level for every 20 anions, and up to as many empty ones that are spread over fewer than ten atoms. The optical permittivity is from r²SCAN in VASP.", "check_against_measurements": {"summary": "This method failed its check, against internal photoemission from one group on 12 channels and photoemission from seven groups on silicon. Between channels, a change in the insulator's conduction edge over the channel's valence edge was 0.68 eV off (root mean square), where 0.5 was allowed and predicting no change gives 0.70. A change of insulator was 0.69 eV off for electrons, against 0.64, and 0.87 for holes, against 0.92. Without silica, both were about twice as far off as predicting no change. Against internal photoemission, the conduction edges of insulators other than silica lay 0.5 eV too low on silicon, on average, and 0.5 eV too high on germanium. Barriers for holes were 0.7 eV too high on average, and Al₂O₃'s and HfO₂'s on silicon 0.9 to 2.3 eV too high. Nine of the alloy channels weren't compared, SiGe among them. The channel's gap, which the barrier for electrons subtracts, is unchecked, as are the density, the permittivity and the bonds.", "properties": {}}, "known_limit": "Where our DFT code holds a lanthanide's 4f shell in the core, it uses pslibrary's PAW files with an added f projector. That projector was set by agreement with VASP, so a repeat in VASP isn't wholly independent.", "caveats": ["The learned potential treated Tm as Lu. DFT has Tm with its 4f shell in the core, so the edges leave out any 4f levels.", "By our own rule, a cell is partly crystallised if its cations' strongest Bragg peak is over half a perfect crystal's. Glassy ones have 0.15 to 0.4 of it, and some lie between.", "The hybrid's gaps of these glasses can miss those of real films by about 2 eV either way. Silica's is 9.9 eV against a measured 8.9 (Afanas'ev and Stesmans, 2000)."], "quench_ps": 14.1, "partly_crystallised": false, "density_g_cm3": 6.347, "optical_permittivity_zz": 4.075, "gap_ev": {"r2scan": 4.39, "hse06": 5.443, "dielectric_dependent_pbe0": 6.157, "dielectric_dependent_pbe0_with_vibrations": 5.867}, "cations": {"Tm": {"anions_around": 6.429, "median_bond_angstrom": 2.225}, "Zr": {"anions_around": 6.048, "median_bond_angstrom": 2.11}}, "largest_force_left_ev_angstrom": 0.022, "structure_from_learned_potential": {"lattice_angstrom": [[11.148, 0.0, 0.0], [0.0, 11.148, 0.0], [0.0, 0.0, 11.148]], "sites_fractional": [["O", 0.1858, 0.9085, 0.0107], ["Tm", 0.9113, 0.8976, 0.1886], ["Zr", 0.5937, 0.1396, 0.3448], ["Tm", 0.5653, 0.6133, 0.9179], ["O", 0.2719, 0.6249, 0.5276], ["O", 0.4134, 0.099, 0.3915], ["O", 0.7055, 0.016, 0.4393], ["Tm", 0.2633, 0.6278, 0.9295], ["Tm", 0.313, 0.2203, 0.271], ["Zr", 0.483, 0.8983, 0.8542], ["O", 0.6585, 0.4623, 0.018], ["O", 0.0232, 0.2102, 0.4151], ["Zr", 0.8852, 0.1079, 0.399], ["Zr", 0.153, 0.6115, 0.6622], ["O", 0.068, 0.6542, 0.9817], ["O", 0.0476, 0.7541, 0.5812], ["O", 0.2468, 0.5066, 0.7831], ["O", 0.4984, 0.2021, 0.1953], ["Zr", 0.7326, 0.5884, 0.1472], ["O", 0.0862, 0.5686, 0.3596], ["Zr", 0.403, 0.0539, 0.5684], ["Tm", 0.0807, 0.7518, 0.3957], ["O", 0.6204, 0.4947, 0.2542], ["O", 0.4006, 0.8978, 0.1496], ["O", 0.904, 0.4103, 0.4712], ["Zr", 0.2113, 0.2871, 0.654], ["O", 0.7303, 0.6314, 0.4563], ["O", 0.8985, 0.0484, 0.5864], ["O", 0.2509, 0.1203, 0.6194], ["Zr", 0.0615, 0.8347, 0.8981], ["O", 0.7991, 0.994, 0.7905], ["O", 0.629, 0.7485, 0.794], ["Zr", 0.6598, 0.6409, 0.6371], ["O", 0.1799, 0.7394, 0.7909], ["O", 0.4108, 0.7417, 0.8979], ["O", 0.7338, 0.1898, 0.9985], ["Tm", 0.0133, 0.236, 0.1152], ["O", 0.527, 0.9841, 0.7015], ["O", 0.0992, 0.3708, 0.2242], ["O", 0.8606, 0.5288, 0.2508], ["O", 0.9819, 0.5521, 0.7281], ["Zr", 0.9275, 0.5591, 0.9048], ["O", 0.3697, 0.3981, 0.2655], ["O", 0.754, 0.7778, 0.2101], ["O", 0.9164, 0.765, 0.7973], ["Tm", 0.7706, 0.8398, 0.9003], ["O", 0.9287, 0.0871, 0.2201], ["O", 0.2005, 0.1703, 0.1211], ["Tm", 0.5694, 0.105, 0.0477], ["O", 0.5749, 0.4968, 0.7646], ["O", 0.6396, 0.0161, 0.2082], ["Zr", 0.9357, 0.1197, 0.7896], ["O", 0.4114, 0.0441, 0.9315], ["O", 0.2561, 0.255, 0.8309], ["O", 0.2471, 0.3183, 0.4479], ["O", 0.0242, 0.1529, 0.9407], ["O", 0.7355, 0.4616, 0.6085], ["O", 0.3566, 0.8868, 0.5657], ["Tm", 0.2228, 0.1024, 0.9497], ["O", 0.5074, 0.6581, 0.5671], ["O", 0.044, 0.971, 0.7706], ["O", 0.4094, 0.5033, 0.9885], ["O", 0.4143, 0.6162, 0.3316], ["O", 0.5593, 0.6757, 0.1087], ["Zr", 0.5654, 0.8481, 0.1819], ["Zr", 0.9163, 0.3977, 0.6544], ["Zr", 0.0775, 0.3865, 0.4035], ["Zr", 0.7368, 0.4577, 0.4033], ["O", 0.8457, 0.4097, 0.8305], ["Tm", 0.7341, 0.8198, 0.4107], ["Zr", 0.5934, 0.335, 0.6402], ["O", 0.9217, 0.8914, 0.0032], ["Tm", 0.6974, 0.0527, 0.6347], ["O", 0.0575, 0.7749, 0.2029], ["Tm", 0.394, 0.3849, 0.8361], ["O", 0.5438, 0.8268, 0.3605], ["Tm", 0.0538, 0.5543, 0.1701], ["O", 0.7588, 0.8163, 0.6029], ["O", 0.1064, 0.4336, 0.5889], ["Zr", 0.3941, 0.7553, 0.4544], ["O", 0.7598, 0.2361, 0.703], ["O", 0.5668, 0.399, 0.4687], ["O", 0.9214, 0.8873, 0.3931], ["O", 0.5485, 0.2695, 0.8291], ["O", 0.2503, 0.8195, 0.3446], ["O", 0.5623, 0.1709, 0.5562], ["Zr", 0.9288, 0.872, 0.6426], ["O", 0.3949, 0.3586, 0.6405], ["O", 0.7487, 0.2406, 0.3674], ["O", 0.6085, 0.9131, 0.9883], ["Zr", 0.4434, 0.5309, 0.1802], ["Zr", 0.7015, 0.3306, 0.9041], ["Tm", 0.3827, 0.4636, 0.4575], ["O", 0.7836, 0.651, 0.9737], ["O", 0.9669, 0.44, 0.0337], ["O", 0.2694, 0.6404, 0.1293], ["O", 0.0219, 0.2518, 0.6977], ["Zr", 0.2434, 0.815, 0.1633]]}, "structure_after_r2scan": {"lattice_angstrom": [[11.029, 0.171, 0.017], [0.171, 10.851, 0.154], [0.017, 0.154, 11.567]], "sites_fractional": [["O", 0.1842, 0.8967, 0.0116], ["Tm", 0.9011, 0.8955, 0.1727], ["Zr", 0.5921, 0.1332, 0.3133], ["Tm", 0.5724, 0.6051, 0.9202], ["O", 0.2756, 0.6281, 0.5315], ["O", 0.4249, 0.1175, 0.393], ["O", 0.6971, 0.0207, 0.4299], ["Tm", 0.2636, 0.6232, 0.9298], ["Tm", 0.3049, 0.2262, 0.2744], ["Zr", 0.4794, 0.8902, 0.8393], ["O", 0.6699, 0.4462, 0.0221], ["O", 0.0187, 0.2164, 0.3532], ["Zr", 0.8781, 0.1063, 0.382], ["Zr", 0.153, 0.6149, 0.6643], ["O", 0.0688, 0.6487, 0.9768], ["O", 0.0485, 0.767, 0.5796], ["O", 0.241, 0.4996, 0.7874], ["O", 0.4816, 0.182, 0.1767], ["Zr", 0.7544, 0.5628, 0.1384], ["O", 0.0823, 0.5733, 0.3627], ["Zr", 0.4081, 0.0725, 0.5665], ["Tm", 0.0767, 0.7632, 0.395], ["O", 0.6308, 0.4916, 0.2518], ["O", 0.4056, 0.8947, 0.1434], ["O", 0.8928, 0.3809, 0.4888], ["Zr", 0.201, 0.2889, 0.6808], ["O", 0.7465, 0.6353, 0.4565], ["O", 0.9013, 0.0535, 0.5576], ["O", 0.2499, 0.1298, 0.6233], ["Zr", 0.0619, 0.8359, 0.897], ["O", 0.8088, 0.9956, 0.7707], ["O", 0.6319, 0.7452, 0.7871], ["Zr", 0.6796, 0.6684, 0.6276], ["O", 0.1807, 0.7415, 0.788], ["O", 0.4136, 0.73, 0.8877], ["O", 0.7665, 0.1616, 0.9529], ["Tm", 0.0216, 0.2291, 0.1514], ["O", 0.5288, 0.9849, 0.6937], ["O", 0.1228, 0.3815, 0.2221], ["O", 0.8668, 0.5085, 0.2728], ["O", 0.9827, 0.5523, 0.731], ["Zr", 0.9214, 0.5688, 0.9011], ["O", 0.4013, 0.3883, 0.2779], ["O", 0.7607, 0.7597, 0.2048], ["O", 0.9196, 0.7637, 0.7994], ["Tm", 0.7673, 0.8468, 0.8892], ["O", 0.9071, 0.0836, 0.2093], ["O", 0.1994, 0.1467, 0.1402], ["Tm", 0.5531, 0.0937, 0.0288], ["O", 0.5701, 0.4521, 0.7973], ["O", 0.6524, 0.0044, 0.1908], ["Zr", 0.9182, 0.1346, 0.8415], ["O", 0.399, 0.0266, 0.9215], ["O", 0.2476, 0.2471, 0.8454], ["O", 0.2394, 0.324, 0.4381], ["O", 0.0267, 0.1599, 0.9722], ["O", 0.7378, 0.4886, 0.6417], ["O", 0.3619, 0.9048, 0.5412], ["Tm", 0.2173, 0.0947, 0.9673], ["O", 0.5201, 0.6812, 0.5647], ["O", 0.0425, 0.9845, 0.7851], ["O", 0.4093, 0.4944, 0.9959], ["O", 0.4074, 0.618, 0.3268], ["O", 0.565, 0.662, 0.1023], ["Zr", 0.5735, 0.8343, 0.1724], ["Zr", 0.9108, 0.3981, 0.6667], ["Zr", 0.0685, 0.3904, 0.4052], ["Zr", 0.7423, 0.4596, 0.3966], ["O", 0.8625, 0.3983, 0.8507], ["Tm", 0.7388, 0.8236, 0.3997], ["Zr", 0.5879, 0.3525, 0.6379], ["O", 0.9154, 0.9004, 0.9912], ["Tm", 0.7019, 0.0591, 0.6225], ["O", 0.0583, 0.7745, 0.2014], ["Tm", 0.3956, 0.3699, 0.8531], ["O", 0.5477, 0.8235, 0.3453], ["Tm", 0.0617, 0.5646, 0.1733], ["O", 0.7701, 0.8343, 0.5925], ["O", 0.099, 0.429, 0.5898], ["Zr", 0.3997, 0.7608, 0.448], ["O", 0.7425, 0.2505, 0.7137], ["O", 0.5717, 0.4271, 0.4804], ["O", 0.9177, 0.8971, 0.3676], ["O", 0.5329, 0.2412, 0.9088], ["O", 0.2471, 0.8277, 0.3408], ["O", 0.5628, 0.1868, 0.5682], ["Zr", 0.9397, 0.8957, 0.6519], ["O", 0.3934, 0.3538, 0.6543], ["O", 0.7366, 0.2429, 0.3455], ["O", 0.6013, 0.9022, 0.9754], ["Zr", 0.4476, 0.5288, 0.1816], ["Zr", 0.6962, 0.3244, 0.8981], ["Tm", 0.3762, 0.463, 0.4532], ["O", 0.7708, 0.6558, 0.9652], ["O", 0.9224, 0.4865, 0.0636], ["O", 0.2683, 0.6374, 0.128], ["O", 0.0137, 0.2462, 0.7243], ["Zr", 0.2469, 0.8155, 0.1667]]}, "run_times": ["r²SCAN and HSE06 on the channel's crystal in our DFT code (8 atoms): 28 s on 16 vCPUs (AMD EPYC).", "melt, quench and vibrations of the glass with PET-MAD, 6 runs (98 atoms): 2,028 to 2,115 s each on 4 vCPUs (AMD EPYC).", "r²SCAN relaxation of the glass in our DFT code, 6 runs (98 atoms): 185 to 569 s each on 16 vCPUs (AMD EPYC, Intel Xeon).", "levels of the glass in our DFT code, once with HSE06 and twice with dielectric-dependent PBE0, 6 runs (98 atoms): 231 to 616 s each on 16 vCPUs (AMD EPYC, Intel Xeon).", "melt and quench of the insulator on the channel with PET-MAD, 10 runs (240 atoms): 1,136 to 1,668 s each on 16 vCPUs (AMD EPYC).", "r²SCAN relaxation of the stack in our DFT code, 10 runs (240 atoms): 244 to 1,246 s each on 16 vCPUs (AMD EPYC, Intel Xeon)."]}